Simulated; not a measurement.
{"formula": "Y2Mg15Zn2", "space_group": "R-3m", "property": "relaxed structure and formation energy", "method": {"name": "r²SCAN", "program": "dft", "known_error": "On alloys and other crystals with few anions or none in our tests, it missed measured formation enthalpies by 0.05 eV per atom and volumes by 1.5% on average. Its competing phases and elements may have used any of our builds. Put on one zero, their energies agreed within 0.13 meV per atom in nine of ten, but about one magnetic run in fifty ended in another state."}, "notes": ["The hull is built from a list of measured and predicted phases of these elements, in the same method. Most of those were relaxed by a learned potential and then loosely by DFT, which in a few left the potential's cell as it was.", "In our tests the cohesive energies of 22 transition metals missed by 0.4 eV per atom on average, and a compound carries its elements' errors in proportion.", "The states at the Fermi level are averaged over about 0.1 eV.", "A label such as Mg1 counts that element's sites, in the structure's order.", "The formation energy is relative to hcp Y (ferromagnetic in r²SCAN, unlike the real metal; the moments lower that metal by about 40 meV per Y atom), hcp Mg and hcp Zn.", "Our list of phases has no other structure of this formula, so none was compared."], "structure": {"cell": {"a": 10.017, "c": 15.003}, "sites": [["Y", "6c", 0, 0, 0.3196], ["Mg", "9d", 0.5, 0, 0.5], ["Mg", "18f", 0.3003, 0, 0], ["Mg", "18h", 0.1647, 0.8353, 0.4857], ["Zn", "6c", 0, 0, 0.0938]], "relaxed_in": "r²SCAN", "before_relaxation": {"source": "a guess, made by putting other elements into a known structure and scaling its cell", "space_group": "R-3m", "cell": {"a": 10.098, "c": 14.935}, "sites": [["Y", "6c", 0, 0, 0.3295], ["Mg", "9d", 0.5, 0, 0.5], ["Mg", "18f", 0.2989, 0, 0], ["Mg", "18h", 0.1635, 0.8365, 0.486], ["Zn", "6c", 0, 0, 0.0996]]}}, "values": {"formation_energy_eV_per_atom": -0.01, "energy_above_hull_meV_per_atom": 94, "cohesive_energy_eV_per_atom": 1.95, "band_gap_eV": 0.0, "states_at_fermi_level_per_eV_per_atom": 0.38, "unenhanced_sommerfeld_coefficient_mJ_per_K2_per_mol_of_atoms": 0.9, "density_g_per_cm3": 2.57, "volume_Å3_per_atom": 22.87, "magnetic_order": "none", "dimensions_of_bonding": 3, "is_polar": false, "nearest_neighbours_Å": {"Zn–Zn": 2.82, "Mg–Mg": 2.89, "Y–Zn": 3.39}, "neighbours": {"Y": "1 Zn at 3.39 Å and 18 Mg at 3.52 to 4.09 Å", "Mg1": "8 Mg (4 at 2.92 and 4 at 2.93 Å), 2 Zn at 3.09 Å and 2 Y at 3.69 Å [icosahedron]", "Mg2": "8 Mg at 2.93 to 3.12 Å, 2 Zn at 3.32 Å and 2 Y at 3.52 Å", "Mg3": "8 Mg at 2.89 to 3.12 Å, 1 Zn at 3.20 Å and 3 Y (1 at 3.59, 1 at 3.79 and 1 at 4.09 Å)", "Zn": "1 Zn at 2.82 Å, 12 Mg (3 at 3.09, 3 at 3.20 and 6 at 3.32 Å) and 1 Y at 3.39 Å"}, "lowest_mixture_of_other_formulas": [{"formula": "Mg", "share_of_atoms": 0.516}, {"formula": "Y5Mg13Zn5", "space_group": "Cmcm", "share_of_atoms": 0.484, "formation_energy_eV_per_atom": -0.215, "structure_is_by_analogy": true}], "energy_above_that_mixture_meV_per_atom": 94}, "notes_on_the_results": {"notes": ["DFT reaches this structure both by itself and after a learned potential has taken the relaxation's first steps. No distortion of lower symmetry was looked for, except any that an order of spins or orbitals brings, so the crystal may be unstable against one.", "No lower state came from starting with parallel or opposed spins."]}, "run_times": {"relaxation_and_ground_state": ["The learned potential PET-MAD, first guess at the structure, which DFT may not use (19 atoms): 12 s on 4 vCPUs (AMD EPYC).", "r²SCAN single point, 5 runs (19 atoms): from 18 s (128 k-points, light settings) to 42 s (3×3×3 k-mesh, spin-polarised) on 4 vCPUs (Intel Xeon), summing to 2.4 min.", "r²SCAN single point, 8 runs: from 11 s (19 atoms, 80 k-points, spin-polarised, light settings) to 44 s (38 atoms, 64 k-points, spin-polarised, light settings) on 16 vCPUs (Intel Xeon), summing to 3.1 min.", "r²SCAN relaxation, 2 runs (19 atoms): 13 s (108 k-points, 5 steps) and 13 s (50 k-points, 4 steps) on 16 vCPUs (Intel Xeon).", "r²SCAN single point with band energies (19 atoms, 5×5×5 k-mesh, bands at 101 k-points): 26 s on 16 vCPUs (Intel Xeon).", "Together these used 74 vCPU-minutes."]}}